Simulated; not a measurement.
{"formula": "CaP3", "space_group": "C2/m", "property": "electric field gradients and quadrupole couplings", "method": {"name": "r²SCAN", "program": "dft", "known_error": "In our tests on 74 crystals, 83 quadrupole couplings of various elements lay typically 10% from the measured ones, and within 25% four times in five, though small ones can be far off."}, "notes": ["The gradients are for atoms at rest. Vzz is the tensor's principal value of largest size. A coupling is the size of eQVzz/h, for the isotope's tabulated quadrupole moment Q (Stone, IAEA, INDC(NDS)-0833, 2021). A site's number counts its element's sites in the structure's order."], "caution": "Some of these results are doubtful; see the notes after them.", "values": {"sites": {"Ca1": {"Vzz_1e21_V_per_m2": 2.04, "asymmetry": 0.92, "Vzz_axis": "at 52° to its shortest bond (to P)", "isotope": "43Ca", "quadrupole_coupling_size_MHz": 2.02, "highest_NQR_line_MHz": 0.393}, "Ca2": {"Vzz_1e21_V_per_m2": 1.75, "asymmetry": 0.28, "Vzz_axis": "at 58° to its shortest bond (to P)", "isotope": "43Ca", "quadrupole_coupling_size_MHz": 1.73, "highest_NQR_line_MHz": 0.367}, "P1": {"Vzz_1e21_V_per_m2": -8.7, "asymmetry": 0.17}, "P2": {"Vzz_1e21_V_per_m2": -9.21, "asymmetry": 0.16}, "P3": {"Vzz_1e21_V_per_m2": -9.61, "asymmetry": 0.8}, "P4": {"Vzz_1e21_V_per_m2": -11.3, "asymmetry": 0.72}}}, "structure": {"cell": {"a": 11.164, "b": 7.314, "c": 8.319, "beta": 105.99}, "sites": [["Ca", "4i", 0.0433, 0, 0.2334], ["Ca", "4i", 0.2977, 0, 0.7219], ["P", "4i", 0.3223, 0, 0.3392], ["P", "4i", 0.422, 0, 0.1397], ["P", "8j", 0.1013, 0.2554, 0.5205], ["P", "8j", 0.1491, 0.2469, 0.9925]], "relaxed_in": "r²SCAN", "starting_structure": "a guess, made by putting other elements into another crystal's structure, and relaxing or resizing it with learned potentials"}, "ground_state": {"method": "r²SCAN", "program": "dft", "energy_above_hull_meV_per_atom": 16, "magnetic_order": "none"}, "notes_on_the_results": {"notes": ["Where the asymmetry is near 1, Vzz's sign and axis say little.", "The remaining notes are on the crystal's structure and ground state.", "The crystal lies 16 meV per atom above another structure of this formula, one from the Materials Project in space group P-1.", "In r²SCAN, a gap as narrow as this crystal's is often half the real one, or less."]}, "run_times": {"this_property": ["r²SCAN single point with electric field gradients (16 atoms, 144 k-points): 6 s on 16 vCPUs (AMD EPYC)."]}}